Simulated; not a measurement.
{"title": "On bare β-Ga₂O₃(010), one Ga atom takes 2 CH₃COO", "sort": "removal by an acid", "process": "A model of a step in thermal atomic layer etching. Materials and reagents are varied systematically, so this pair needn't be a known or workable etch.", "surface": "bare β-Ga₂O₃(010). The reacting atom is one of the top Ga atoms, chosen for its low coordination. It starts with 3 O as neighbours.", "notation": "Each energy is that of its equation's right side less the left, so it's negative where energy is released. What isn't in square brackets is a gas.", "series": [{"series": "On oxides, a metal atom takes 2 CH₃COO", "what_changes": "the surface", "here": "bare β-Ga₂O₃(010)"}, {"series": "On bare β-Ga₂O₃(010), one Ga atom takes 2 of an anionic ligand", "what_changes": "the ligand", "here": "CH₃COO"}, {"series": "On bare β-Ga₂O₃(010), one Ga atom takes one CH₃COO after another", "what_changes": "their number", "here": 2}], "method": {"slab": "The slab was cut from the bulk crystal, with 6 planes, of which the lowest 2 are held. Its back is bare and relaxed. For this record DFT relaxed all but the 40 held atoms of the slab's 120 (Ga₄₈O₇₂), in a periodic cell of 11.59 by 12.21 Å at 104° (1.37 nm²) that is 27.5 Å high.", "dft": "Plane-wave PAW DFT in our DFT code, with a cutoff of 570 eV (around which the plane waves fade out), the Γ point alone, Gaussian smearing of 0.02 eV and a dipole correction. Each gas is one molecule in a box, at the same cutoff. Structures were converged on r²SCAN+rVV10's own forces, to 0.03 eV/Å unless a doubt says otherwise, by our optimiser, in which a learned potential only chooses the next point. Each energy is then a single point with a search for lower electronic states, magnetic ones included. The values in HSE06-D3(BJ), rev-vdW-DF2, RPBE and ωB97M-V are such single points on r²SCAN+rVV10's structures, and not those methods' own minima or saddles. RPBE has no dispersion term, so can put a state that dispersion binds, as it does a large adsorbed molecule, far too high.", "search": "Each changed surface was searched with the potential PET-MAD-S 1.6, learned from r²SCAN without spin, with D3(BJ) added, in 528 to 576 relaxations from random starts, short hot dynamics, ligands placed anew, hops of anions and hops of protons. Only forms in which every ligand is whole and bonded to the reacting atom, and no other metal atom has moved by over 1.6 Å, were counted. Those counts include a deeper search, from new starts and with more moves of anions, for the surface with 1 CH₃COO on its Ga atom and 1 H on its O atoms and the surface with 2 CH₃COO on its Ga atom and 2 H on its O atoms. Molecules' shapes and spins were searched with the learned potential OrbMol-v2. DFT relaxed the lowest one or few of each, and its own lowest is given. A lower form may exist."}, "known_errors": ["This sort missed our check against whether acetylacetone etches oxide powders continuously, a little or not at all, which tests only an order. Over 9 cases, the energy of an atom's whole removal from one flat face in r²SCAN+rVV10 put 7 of 20 like pairs (35%) in the measured order, where the mark was 75% and chance gives 50%. So these energies alone don't tell which oxides an acid etches. No other acid was tested. Split afterwards, 4 of 6 pairs of one valence were right, but only 3 of the other 14. The likely reason is that these energies lack the entropy of the gas that is used up, and so favour a metal that takes more ligands.", "A search with twice the effort and another seed led DFT to a form of one of the changed surfaces over 0.1 eV lower in 11 of 46 repeated cases (by up to 1.33 eV). Those repeats were made without any deeper search. On halides, slabs with 1.5 to 2.1 times the atoms changed 12 cases' energies by 0.076 eV on average (2.1% of their mean size), and by at most 0.22. VASP, on the same structures and where it found the same total moments, changed 26 cases' energies by 0.035 eV on average (1.3% of their mean size), and by at most 0.18. A finer k-mesh changed 24 cases' energies by 0.007 eV on average (0.2% of their mean size), and by at most 0.08.", "With two or more ligands on the atom, one search alone can miss a far lower form. ", "Molecules and crystals passed our check of the changes between like cases, against measured or tabulated enthalpies, which include the vibrations that these energies lack. r²SCAN+rVV10's mean errors, with their shares of the enthalpies' mean size, were 0.17 eV (5%) for 19 sublimations of halides, 0.10 eV (9%) for 13 gaseous dimers and adducts, 0.31 eV (33%) for 9 gas reactions that each exchange two to four F for Cl (half of it from InF₃ alone) and 0.33 eV (35%) for 4 reactions that form gaseous acetylacetonates. In the first two groups its values mostly lie above the enthalpies. On r²SCAN+rVV10's structures the four shares were 4, 8, 50 and 52% in HSE06-D3(BJ); 11, 10, 39 and 46% in rev-vdW-DF2; 43, 42, 41 and 53% in RPBE; 4, 5, 35 and 24% in ωB97M-V.", "Energies are electronic ones, extrapolated to no smearing, with no zero-point, thermal or entropy terms and no spin–orbit coupling. They hold for this slab and coverage, and the slab's size wasn't varied for this case.", "These are differences between minima. No barrier was calculated, nor any decomposition of the ligands, and each gas is the one written molecule, though some would condense or form larger ones."], "values": [{"quantity": "energy to take up the last ligand from its acid", "definition": "[the surface with 1 CH₃COO on its Ga atom and 1 H on its O atoms] + CH₃COOH → [the surface with 2 CH₃COO on its Ga atom and 2 H on its O atoms]", "eV": {"r²SCAN+rVV10": -3.19, "HSE06-D3(BJ)": -3.07, "rev-vdW-DF2": -2.7, "RPBE": -1.65, "ωB97M-V": -3.23}, "agreement": "The 4 methods with dispersion agree on the sign, and span 0.53 eV, or 17% of r²SCAN+rVV10's value. RPBE, without dispersion, has the same sign as r²SCAN+rVV10."}], "notes": ["In the search for the surface with 2 CH₃COO on its Ga atom and 2 H on its O atoms, the learned potential met a form 0.33 eV below its own lowest, in which a ligand was no longer bonded to the reacting atom, and which DFT didn't calculate. That form was passed over, so the state may be metastable.", "With 2 CH₃COO, 1 of the surface's own O has changed site. That state's energy includes this, on which the methods can differ much."], "states": {"about": "All of these are r²SCAN+rVV10's, unless a key names another method. An atom's number is its place in the cell, and a bonded neighbour is any atom within about 1.3 times the sum of the covalent radii. A slab's gap and edges are those of the whole thin slab at its k-points, surface states and underside included, so they aren't the material's own. The dipole is the whole cell's, and is positive where its positive end is on top. Numbers differ from state to state. Positions are those of the reacting atom, its ligands and their bonded neighbours, or of the atoms around a vacancy, with the vacuum along +z.", "each": [{"state": "the starting surface", "formula": "Ga₄₈O₇₂", "bonded_neighbours_Å": {"Ga104": "O111 1.73, O116 1.79, O98 1.83"}, "bonds_that_tie_it_to_the_surface_Å": {"Ga104": [1.73, 1.79, 1.83]}, "bader_charges_e": {"Ga104": 1.85}, "gap_eV": {"r²SCAN+rVV10": 1.92, "HSE06-D3(BJ)": 3.11}, "band_edges_from_the_vacuum_eV": {"r²SCAN+rVV10": {"highest_filled": -6.41, "lowest_empty": -4.48}, "HSE06-D3(BJ)": {"highest_filled": -7.19, "lowest_empty": -4.08}}, "dipole_e_Å": 0.0, "positions_Å": "O98 4.44 11.78 12.22; Ga104 4.29 10.41 13.43; O111 2.68 9.92 13.80; O116 5.84 9.57 13.76"}, {"state": "the surface with 1 CH₃COO on its Ga atom and 1 H on its O atoms", "formula": "Ga₄₈C₂H₄O₇₄", "other_starts_relaxed_by_dft_lie_higher_by_eV": [0.09, 0.17, 0.17], "bonded_neighbours_Å": {"Ga104": "O111 1.76, O116 1.85, O98 1.86, O124 1.90", "H128": "O120 1.05"}, "bonds_that_tie_it_to_the_surface_Å": {"Ga104": [1.76, 1.85, 1.86]}, "ligands'_bonds_to_metal_atoms_Å": ["CH₃COO: O121–Ga102 1.89, O124–Ga104 1.90"], "rise_from_its_starting_place_Å": 0.3, "bader_charges_e": {"Ga104": 1.96, "O121": -1.27, "O124": -1.26, "sum over the ligands": -0.66}, "gap_eV": {"r²SCAN+rVV10": 1.92, "HSE06-D3(BJ)": 3.11}, "dipole_e_Å": 0.57}, {"state": "the surface with 2 CH₃COO on its Ga atom and 2 H on its O atoms", "formula": "Ga₄₈C₄H₈O₇₆", "other_starts_relaxed_by_dft_lie_higher_by_eV": [0.3, 0.92, 0.92, 1.04, 1.12], "bonded_neighbours_Å": {"Ga104": "O98 1.80, O116 1.80, O128 1.88, O121 1.92", "H135": "O118 1.03", "H136": "O111 0.97"}, "bonds_that_tie_it_to_the_surface_Å": {"Ga104": [1.8, 1.8]}, "ligands'_bonds_to_metal_atoms_Å": ["CH₃COO: O121–Ga104 1.92, O124–Ga108 2.01", "CH₃COO: O128–Ga104 1.88, O131–Ga102 1.93"], "rise_from_its_starting_place_Å": 0.32, "bader_charges_e": {"Ga104": 1.97, "O121": -1.27, "O124": -1.25, "O128": -1.25, "O131": -1.26, "sum over the ligands": -1.33}, "gap_eV": {"r²SCAN+rVV10": 2.0, "HSE06-D3(BJ)": 3.18}, "band_edges_from_the_vacuum_eV": {"r²SCAN+rVV10": {"highest_filled": -5.18, "lowest_empty": -3.19}, "HSE06-D3(BJ)": {"highest_filled": -5.98, "lowest_empty": -2.8}}, "dipole_e_Å": 0.93, "positions_Å": "O98 4.35 11.82 12.27; Ga102 7.20 13.10 13.70; Ga104 4.71 10.86 13.75; Ga108 5.69 7.93 13.47; O111 -0.09 11.93 14.86; O116 6.11 9.74 13.68; O118 5.99 6.06 13.77; O121 3.18 9.77 14.13; C122 3.34 8.76 14.94; C123 2.20 8.36 15.80; O124 4.39 8.09 15.00; H125 2.57 8.19 16.81; H126 1.40 9.10 15.79; H127 1.85 7.38 15.44; O128 4.81 11.62 15.46; C129 5.91 11.95 16.02; C130 5.91 11.94 17.52; O131 6.97 12.25 15.42; H132 6.79 12.44 17.90; H133 5.00 12.42 17.88; H134 5.90 10.91 17.86; H135 6.99 5.94 13.96; H136 -0.64 12.68 15.14"}, {"state": "CH₃COOH", "formula": "C₂H₄O₂", "bonded_neighbours_Å": {"H1": "O2 0.97"}, "bader_charges_e": {"H1": 0.59, "O5": -1.23}}]}, "run_times": ["r²SCAN+rVV10 relaxation in our DFT code, with the learned potential PET-MAD choosing the steps, 11 runs (120 to 136 atoms): 58 to 155 s each on 16 vCPUs (AMD EPYC, Intel Xeon).", "r²SCAN+rVV10 single point in our DFT code, with a search for lower electronic states, 11 runs (120 to 136 atoms): 66 to 278 s each on 16 vCPUs (AMD EPYC, Intel Xeon).", "search for low forms with the learned potential PET-MAD and D3(BJ), 6 runs (122 to 136 atoms): 1,815 to 6,666 s each on 16 vCPUs (AMD EPYC).", "search for low forms with the learned potential PET-MAD and D3(BJ) (120 atoms): 2,287 s on 32 vCPUs (AMD EPYC).", "rev-vdW-DF2 single point in our DFT code, with a search for lower electronic states, 3 runs (120 to 136 atoms): 42 to 201 s each on 16 vCPUs (AMD EPYC, Intel Xeon).", "RPBE single point in our DFT code, with a search for lower electronic states, 3 runs (120 to 136 atoms): 30 to 219 s each on 16 vCPUs (AMD EPYC, Intel Xeon).", "HSE06-D3(BJ) single point in our DFT code, with a search for lower electronic states (120 atoms): 12 s on one H200.", "ωB97M-V single point in our DFT code, with a search for lower electronic states (120 atoms): 27 s on one H200.", "HSE06-D3(BJ) single point in our DFT code, with a search for lower electronic states, 2 runs (128 to 136 atoms): 780 to 992 s each on 16 vCPUs (Intel Xeon).", "ωB97M-V single point in our DFT code, with a search for lower electronic states, 2 runs (128 to 136 atoms): 1,130 to 1,133 s each on 16 vCPUs (AMD EPYC).", "search for a molecule's low forms with the learned potential OrbMol-v2 (8 atoms): 14 s on 8 vCPUs (Intel Xeon).", "r²SCAN+rVV10 relaxation of a molecule in our DFT code, with the learned potential OrbMol-v2 choosing the steps (8 atoms): 18 s on 16 vCPUs (AMD EPYC).", "r²SCAN+rVV10 single point of a molecule in our DFT code, with a search for lower electronic states (8 atoms): 40 s on 8 vCPUs (AMD EPYC).", "rev-vdW-DF2 single point of a molecule in our DFT code, with a search for lower electronic states (8 atoms): 25 s on 8 vCPUs (AMD EPYC).", "RPBE single point of a molecule in our DFT code, with a search for lower electronic states (8 atoms): 12 s on 8 vCPUs (AMD EPYC).", "HSE06-D3(BJ) single point of a molecule in our DFT code, with a search for lower electronic states (8 atoms): 28 s on 8 vCPUs (AMD EPYC).", "ωB97M-V single point of a molecule in our DFT code, with a search for lower electronic states (8 atoms): 117 s on 8 vCPUs (AMD EPYC)."]}